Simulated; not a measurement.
{"formula": "MnCrGeO6", "space_group": "P4_2nm", "property": "magnetocrystalline anisotropy and orbital moments", "method": {"name": "r²SCAN with spin–orbit coupling, in the projected form, by second variation, without the spins' canting", "program": "dft", "known_error": "Our tests hardly cover such a crystal, and so don't give its error. r²SCAN has no unique form for spins that can tilt. On 60 random magnets with small cells, in the DFT code but with older PAW data and coarser k-meshes, the spin–orbit part in its multicollinear form, which we trust less, differed from the projected form's by a median of 21%, and had the other sign for 6."}, "notes": ["In the calculated order, spins are parallel out to 2.89 Å, and opposed in half of the Cr–Mn pairs at 3.44 Å and in all of the Cr–Cr pairs at 4.40 Å. The real crystal's pattern can be another.", "The anisotropy is for 0 K, and includes the dipolar energy. We haven't tested the orbital moments against measurements.", "An element's sites are numbered as they come in the structure.", "The remaining notes are on the crystal's structure and ground state.", "In our tests on oxides, the gap in r²SCAN with a U missed measured ones by 0.5 eV on average, and was about as often too wide as too narrow.", "r²SCAN+U can choose the wrong magnetic order, or give one to a crystal that really has none."], "caution": "Some of these results are doubtful; see the notes after them.", "structure": {"cell": {"a": 4.397, "c": 8.702}, "sites": [["Mn", "2a", 0, 0, 0], ["Cr", "2a", 0, 0, 0.332], ["Ge", "2a", 0, 0, 0.6642], ["O", "4c", 0.1956, 0.1956, 0.8307], ["O", "4c", 0.1959, 0.1959, 0.5004], ["O", "4c", 0.1966, 0.1966, 0.1644]], "relaxed_in": "r²SCAN+U (U = 1.7 eV on Mn and 1 eV on Cr)", "starting_structure": "a calculated one from the Alexandria database"}, "values": {"anisotropy_constant_MJ_per_m3": 0.084, "anisotropy_energy_meV_per_magnetic_atom": 0.022, "easy_axis": "c", "direction_is_clear_of_the_known_error": false, "orbital_moments_μB": {"spins along c": {"Mn": -0.013, "Cr": -0.026, "O2": 0.002}, "spins along a": {"Mn": -0.015, "Cr": -0.026, "O2": 0.0}}}, "ground_state": {"method": "r²SCAN+U", "program": "dft", "energy_above_hull_meV_per_atom": 21, "magnetic_order": "antiferromagnetic"}, "notes_on_the_results": {"notes": ["These values may be far off, even in sign, since it is an insulator whose Cr has 2 of one spin's d orbitals, and none of the other's, over 80% full.", "Spin–orbit coupling is added to the collinear state by second variation. In r²SCAN the spin moments within atomic spheres are Mn ±2.47, Cr ±1.68, O1 ±0.05, O3 ±0.03 μB. This calculation leaves out the U, so its moments and gap differ from the ground state's. The magnetic atoms are taken to be those of Mn and Cr. Without spin–orbit coupling, and on a rough k-mesh, the gap is about 0.8 eV.", "The easy axis comes out as c. Spins at right angles to it, along a, cost 0.0221 meV per magnetic atom more, so K = 0.084 MJ/m³. K is less than semilocal functionals usually miss by in an insulator, so which direction is easier isn't settled.", "In meV per magnetic atom, the energy along a less that along c is made of −0.0048 from spin–orbit coupling in second variation and +0.0268 from the dipolar fields between the atoms (without a sample's shape). Half the change in each element's spin–orbit energy is Mn −0.0247, Cr +0.0209, Ge −0.0001, O −0.0011. That splits what two elements cause together equally between them, and would add up to the first part if second order were exact.", "Orbital moments are means over a site's atoms, projected on orthogonalised (Löwdin) atomic orbitals, in second variation, and positive where parallel to the atom's spin.", "The elements' parts nearly cancel, so second variation may be far off a self-consistent result.", "The dipolar part is summed over the spin density of the run without spin–orbit coupling. It leaves out each atom's field on itself, taking an atom to be all the points that lie nearest to it. With touching spheres as the atoms, it would be +0.0241 meV per magnetic atom, in place of +0.0268.", "In its projected form, r²SCAN sees the spin density only along the direction that is being tested, so a tilt of the spins away from that direction has no exchange field. Symmetry lets the spins cant when they lie along some of these directions. The projected form leaves out the energy of that canting, which can exceed the whole anisotropy, and reverse its sign. Second variation in the multicollinear form, which includes canting but can also give an ion a false anisotropy, above all one of spin ½, would make the whole energy along a less that along c +0.0148 meV per magnetic atom, in place of +0.0221.", "The finest k-mesh has 600 points, with a smearing of 0.05 eV. The directions are compared by their free energies at that smearing. The PAW data and the cutoff, of 594 eV, are the defaults of the DFT code."]}, "run_times": {"this_property": ["r²SCAN single point (36 atoms, 75 k-points, spin-polarised): 23 s on 8 vCPUs (Intel Xeon).", "NumPy and SciPy, dipolar sum over the spin density: 14 s on 8 vCPUs (Intel Xeon).", "r²SCAN single point with force-theorem magnetic anisotropy, continued from the converged state, 2 runs (36 atoms, 75 k-points, 600-point k-mesh for the non-self-consistent bands, spin-polarised): 3.6 to 4.4 min each on 8 vCPUs (Intel Xeon).", "Together these used 70 vCPU-minutes."]}}